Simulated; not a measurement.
{"title": "Dissociative adsorption, on bare rutile TiO₂(110): ZnEt₂ dissociates at its bond to Et", "sort": "dissociative adsorption", "process": "Steps of this sort occur in chemical vapour and atomic layer deposition. These molecules and this surface are one of many combinations that were calculated for comparison, and need not be a working process.", "equation": "ZnEt₂ → ZnEt* + Et*", "notation": "A star marks what is bound to the surface. Et is ethyl.", "surface": "bare rutile TiO₂(110)", "molecules": ["ZnEt₂, diethylzinc (DEZ)"], "series": [{"series": "on several surfaces: ZnEt₂ dissociates at its bond to Et", "what_changes": "the surface", "here": "bare rutile TiO₂(110)"}], "method": {"slab": "The slab was cut from the bulk crystal, with 3 trilayers, of which the lowest is held. Its back has split water, which stands in for the crystal below. The cell has r²SCAN+rVV10's own lattice constants. Binding on this face swings with the number of layers. On the bare slab, split water is bound about 0.1 eV (8%) more strongly than the mean for six and seven layers, and NH₃ within 2% of it. The slab's highest filled level lies in its lower half, about 0.3 eV inside the upper half's gap. For this record DFT relaxed all but the 54 held atoms of the slab's 126 (Ti₃₆H₁₂O₇₈), in a periodic cell of 10.97 by 10.97 Å at 72° (1.15 nm²) that is 27.5 Å high.", "dft": "Plane-wave PAW DFT in our DFT code, with a cutoff of 540 eV (around which the plane waves fade out), a 2×2 mesh of k-points shifted from Γ by 0.5 and 0.5 of a step, Gaussian smearing of 0.01 eV and a dipole correction. Each gas is one molecule in a box, at the same cutoff. Structures were converged on r²SCAN+rVV10's own forces, to 0.03 eV/Å unless a doubt says otherwise, by our optimiser, in which a learned potential only chooses the next point. Each energy is then a single point with a search for lower electronic states, magnetic ones included. The values in HSE06-D3(BJ), rev-vdW-DF2 and RPBE are such single points on r²SCAN+rVV10's structures, and not those methods' own minima or saddles. RPBE has no dispersion term, so can put a state that dispersion binds, as it does a large adsorbed molecule, far too high.", "search": "Paths were searched with the potential PET-MAD (PET-MAD-S 1.6, learned from r²SCAN without spin), with D3(BJ) added. From 4 choices of reacting atoms it relaxed 215 poses with the bonds half made, tried to climb from 32 of them to saddles, and drove the bonds from 20 other starts, and found 47 paths, repeats included. The choices were of these sorts: with the molecule's Zn brought to an O atom bonded to two Ti, and its C to a Ti atom bonded to five O; with the molecule's Zn brought to an O atom bonded to three Ti, and its C to a Ti atom bonded to five O, across the bond between those. A second learned potential made 182 further searches for saddles and relaxed 200 poses of the adsorbed gas. The path that is given began as the second potential's proposal. 5 of the lowest paths were then tried in DFT. The record gives one that runs downhill from the gas if there is one, and otherwise the lowest, preferring those without side reactions. Each saddle has a negative curvature in DFT, and was followed down on both sides. A lower path, or another reaction altogether, may exist. Any barrier between the gas and the path's start wasn't searched for in DFT.", "zero_point_terms": "They are harmonic, from the vibrations of 20 atoms at and around the reacting bonds, with all the others held. Each is for r²SCAN+rVV10's own states, and needn't suit a method whose value is between others. None is given for a value whose free molecule isn't wholly among those atoms.", "warnings": "The optimiser's points go through the program's interface for dynamics, which can warn of a trajectory's energy whenever the search jumps to an unrelated structure. A real change of electronic state at a given structure shows against its single point, and is then listed as a doubt."}, "known_errors": ["This sort of step missed our check against measurements. Against 2 measured activation energies of water's and methanol's sticking on Si(001), with zero-point terms added, r²SCAN+rVV10 was off by 0.45 eV on average (123% of their mean size), and too low in each. On the same structures the error was 0.27 eV (74%) in HSE06-D3(BJ), 0.33 eV (92%) in rev-vdW-DF2, 0.15 eV (40%) in RPBE. An apparent activation energy of sticking is only a rough measure of the saddle's energy from the gas. No precursor was checked.", "In 97 random steps of this kind, searched with one potential, a second search with twice the tries found a path more than 0.1 eV lower, or one with no barrier, in 16, where barriers averaged 0.9 eV. Three slower ones hadn't ended, and neither search can find a mechanism that wasn't among its routes.", "On our structures, mostly of non-metals, VASP's single points repeated 133 of r²SCAN+rVV10's barriers to 0.008 eV on average (1% of their mean size), and 159 reaction energies to 0.012 eV (1%). A finer k-mesh moved such values by under 0.01 eV on average (under 1%), and by 0.17 eV at most.", "Energies are electronic ones, extrapolated to no smearing, with no zero-point, thermal or entropy terms and no spin–orbit coupling. They hold for this slab and coverage, and the slab's size wasn't varied for this case."], "reacting_bonds": {"site_and_mechanism": "with the molecule's Zn brought to an O atom bonded to two Ti, and its C to a Ti atom bonded to five O", "bonds_to_form": ["Zn127–O121", "C136–Ti100"], "bonds_to_break": ["Zn127–C136"]}, "outcome": "One saddle was found on the path.", "values": [{"quantity": "barrier"}, {"quantity": "saddle's energy from the gas"}, {"quantity": "reverse barrier"}, {"quantity": "largest rise"}, {"quantity": "adsorption energy", "definition": "The energy of the adsorbed complex less that of the reactants apart. It's negative where the gas binds, before it reacts. Only places near the reacting sites were searched.", "eV": {"r²SCAN+rVV10": -1.03, "HSE06-D3(BJ)": -1.12, "rev-vdW-DF2": -0.75, "RPBE": 0.53}, "agreement": "The slab's 3 methods with dispersion agree on the sign, and span 0.37 eV, or 36% of r²SCAN+rVV10's value. RPBE, without dispersion, has the opposite sign to r²SCAN+rVV10."}, {"quantity": "reaction energy", "definition": "The energy of the path's end less that of the reactants apart. It's negative where the step releases energy. The product is the minimum in which this path ends, and may not be the lowest.", "eV": {"r²SCAN+rVV10": -1.47, "HSE06-D3(BJ)": -1.65, "rev-vdW-DF2": -1.07, "RPBE": 0.35}, "agreement": "The slab's 3 methods with dispersion agree on the sign, and span 0.58 eV, or 39% of r²SCAN+rVV10's value. RPBE, without dispersion, has the opposite sign to r²SCAN+rVV10."}], "notes": ["A separate search over sites and conformers found no product of this equation alone that lies more than 0.05 eV below this path's."], "states": {"about": "All of these are r²SCAN+rVV10's, unless a key names another method. An atom's number is its place in the cell, and a bonded neighbour is any atom within about 1.3 times the sum of the covalent radii, which at a saddle can be a mere contact. Energies count from the surface before the step, with any arriving gas far away. An imaginary wavenumber is from DFT's curvature along a direction that the optimiser's model gave, so its size is a lower limit. A slab's gap and edges are those of the whole thin slab at its k-points, surface states and underside included, so they aren't the material's own. Those points omit Γ, so they can overstate even the slab's gap, and serve only to compare states. Where a molecule has no bound empty level, its LUMO is a state of its box. The dipole is the whole cell's, and is positive where its positive end is on top.", "in_order": [{"state": "the surface before the step", "is": "a minimum", "bonded_neighbours_Å": {"Ti100": "O88 1.80, O112 1.94, O115 1.94, O111 1.94, O120 1.94", "O121": "Ti108 1.82, Ti103 1.82"}, "bader_charges_e": {"Ti100": 2.33, "O121": -1.04}, "gap_eV": {"r²SCAN+rVV10": 2.38, "HSE06-D3(BJ)": 3.51}, "band_edges_from_the_vacuum_eV": {"r²SCAN+rVV10": {"highest_filled": -7.6, "lowest_empty": -5.22}, "HSE06-D3(BJ)": {"highest_filled": -8.33, "lowest_empty": -4.82}}, "dipole_e_Å": -0.52}, {"state": "the arriving gas", "is": "a molecule of ZnC₄H₁₀", "lengths_Å": {"Zn127–C136": 1.93}, "bonded_neighbours_Å": {"Zn127": "C136 1.93, C129 1.93", "C136": "H140 1.10, H141 1.10, C135 1.53, Zn127 1.93"}, "bader_charges_e": {"Zn127": 0.78, "C136": -0.31}, "homo_lumo_gap_eV": {"r²SCAN+rVV10": 5.15, "HSE06-D3(BJ)": 5.59}}, {"state": "the adsorbed complex", "is": "a minimum off the path, the lowest that was found with the gas whole, which may lie at another site", "energy_eV": -1.03, "lengths_Å": {"Zn127–C136": 1.95, "Zn127–O122": 2.25, "H134–Ti98": 2.33}, "bonded_neighbours_Å": {"Ti98": "O86 1.82, O110 1.93, O119 1.93, O109 1.94, O118 1.95", "O122": "Ti103 1.85, Ti104 1.85, Zn127 2.25", "Zn127": "C136 1.95, C129 1.97, O122 2.25", "H134": "C129 1.11", "C136": "H140 1.10, H141 1.10, C135 1.53, Zn127 1.95"}, "bader_charges_e": {"Ti98": 2.32, "O122": -1.11, "Zn127": 0.88, "H134": -0.13, "C136": -0.29, "sum over the atoms from the gas": 0.06}, "gap_eV": {"r²SCAN+rVV10": 0.69, "HSE06-D3(BJ)": 1.51}, "dipole_e_Å": -0.45, "other_bonds_since_the_reactants": "O122–Zn127 formed"}, {"state": "the path's start", "is": "a minimum", "energy_eV": -0.93, "lengths_Å": {"Zn127–O121": 2.25, "C136–Ti100": 2.99, "Zn127–C136": 1.98}}, {"state": "the saddle", "is": "a saddle", "energy_eV": -0.77, "lengths_Å": {"Zn127–O121": 2.1, "C136–Ti100": 2.41, "Zn127–C136": 2.09}, "angles_deg": {"C136–Zn127–O121": 90, "Zn127–C136–Ti100": 123}, "imaginary_wavenumber_per_cm": 274, "bonded_neighbours_Å": {"Ti100": "O112 1.90, O111 1.91, O115 2.00, O120 2.00, O88 2.03, C136 2.41", "O121": "Ti103 1.88, Ti108 1.88, Zn127 2.10", "Zn127": "C129 1.94, C136 2.09, O121 2.10"}, "bader_charges_e": {"Ti100": 2.3, "O121": -1.16, "Zn127": 0.91, "C136": -0.51, "sum over the atoms from the gas": 0.23}, "gap_eV": {"r²SCAN+rVV10": 1.22, "HSE06-D3(BJ)": 2.04}, "dipole_e_Å": -0.2}, {"state": "the path's end", "is": "a minimum", "energy_eV": -1.47, "lengths_Å": {"Zn127–O121": 1.94, "C136–Ti100": 2.07, "Zn127–C136": 4.54}, "bonded_neighbours_Å": {"Ti100": "O112 1.92, O115 1.96, O111 1.96, O120 2.00, O88 2.37, C136 2.07", "O121": "Ti103 1.88, Ti108 1.99, Zn127 1.94", "Zn127": "C129 1.93, O121 1.94, O126 2.16"}, "bader_charges_e": {"Ti100": 2.23, "O121": -1.19, "Zn127": 1.04, "C136": -0.36, "sum over the atoms from the gas": 0.41}, "gap_eV": {"r²SCAN+rVV10": 1.8, "HSE06-D3(BJ)": 2.87}, "dipole_e_Å": -0.16}]}, "structures": {"about": "Positions in Å of the reacting groups and the atoms that hold them, with the vacuum along +z. The slab is periodic in its plane, so two bonded atoms may be printed a cell apart. The minima and saddles are r²SCAN+rVV10's."}, "run_times": ["search for the step's paths with the learned potential PET-MAD and D3(BJ) (141 atoms): 4,550 s on 16 vCPUs (AMD EPYC).", "first guesses at the step's saddles with the learned potential PET-MAD and D3(BJ) (141 atoms): 530 s on 16 vCPUs (AMD EPYC).", "searches for saddles and their ends with a learned potential, and not DFT, 3 runs (141 atoms): 16 to 164 s each on one shared H100.", "turning groups about their bonds, with no energies: 3 s on 4 vCPUs (AMD EPYC).", "relaxations with a learned potential, and not DFT, 2 runs (141 atoms): 25 to 105 s each on one shared H100.", "checks of the proposed structures with the learned potential PET-MAD and D3(BJ), 2 runs (141 atoms): 19 to 288 s each on 8 vCPUs (Intel Xeon).", "r²SCAN+rVV10 relaxation in our DFT code, with the learned potential PET-MAD choosing the steps, 9 runs (126 to 141 atoms): 68 to 531 s each on 16 vCPUs (AMD EPYC, Intel Xeon).", "r²SCAN+rVV10 single point in our DFT code, with a search for lower electronic states, 12 runs (126 to 141 atoms): 225 to 1,124 s each on 16 vCPUs (AMD EPYC, Intel Xeon).", "r²SCAN+rVV10 relaxation of a molecule in our DFT code, with the learned potential PET-MAD choosing the steps (15 atoms): 30 s on 8 vCPUs (AMD EPYC).", "r²SCAN+rVV10 single point of a molecule in our DFT code, with a search for lower electronic states (15 atoms): 37 s on 8 vCPUs (AMD EPYC).", "r²SCAN+rVV10 search for saddles and their ends in our DFT code, with the learned potential PET-MAD choosing the steps (141 atoms): 2,927 s on 16 vCPUs (AMD EPYC).", "search for the lowest product with the learned potential PET-MAD and D3(BJ) (141 atoms): 540 s on 16 vCPUs (Intel Xeon).", "rev-vdW-DF2 single point of a molecule in our DFT code, with a search for lower electronic states (15 atoms): 21 s on 8 vCPUs (AMD EPYC).", "RPBE single point of a molecule in our DFT code, with a search for lower electronic states (15 atoms): 12 s on 8 vCPUs (AMD EPYC).", "HSE06-D3(BJ) single point of a molecule in our DFT code, with a search for lower electronic states (15 atoms): 31 s on 8 vCPUs (AMD EPYC).", "rev-vdW-DF2 single point in our DFT code, with a search for lower electronic states (126 atoms): 88 s on 16 vCPUs (AMD EPYC).", "RPBE single point in our DFT code, with a search for lower electronic states (126 atoms): 87 s on 16 vCPUs (AMD EPYC).", "HSE06-D3(BJ) single point in our DFT code, with a search for lower electronic states (126 atoms): 30 s on one H200.", "rev-vdW-DF2 single points on 3 structures in our DFT code, with a search for lower electronic states (141 atoms): 3,038 s on 16 vCPUs (Intel Xeon).", "RPBE single points on 3 structures in our DFT code, with a search for lower electronic states (141 atoms): 957 s on 16 vCPUs (Intel Xeon).", "HSE06-D3(BJ) single points on 3 structures in our DFT code, with a search for lower electronic states (141 atoms): 108 s on one H100.", "r²SCAN+rVV10 force constants by finite differences in our DFT code, 4 runs (126 to 141 atoms): 772 to 6,259 s each on 16 vCPUs (AMD EPYC, Intel Xeon).", "r²SCAN+rVV10 force constants by finite differences in our DFT code (15 atoms): 362 s on 8 vCPUs (AMD EPYC)."]}